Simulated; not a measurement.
{"formula": "WRh3Ir2", "space_group": "Pmmn", "property": "plasma frequency and Fermi velocity", "method": {"name": "r²SCAN", "program": "The DFT code and BoltzTraP2 26.3.1", "known_error": "In our tests on 28 metals, its plasma frequencies missed the measured ones by 13% in the median and were mostly too high, most of all in the magnets Fe and FeSn, at 1.7 and 2.6 times the measured."}, "notes": ["BoltzTraP2 interpolated the bands from 1386 irreducible k-points. The sums over the Fermi surface are at 300 K, without spin–orbit coupling. The plasma frequency is Drude's, unscreened. All electrons are taken to have one mean free path λ, which isn't calculated. Correlations that make electrons heavier are left out."], "structure": {"origin_choice": 2, "cell": {"a": 4.355, "b": 8.24, "c": 4.734}, "sites": [["W", "2a", 0.25, 0.25, 0.0829], ["Rh", "2b", 0.25, 0.75, 0.5858], ["Rh", "4e", 0.25, 0.0842, 0.5795], ["Ir", "4e", 0.25, 0.5823, 0.0898]], "relaxed_in": "r²SCAN", "starting_structure": "a calculated one from the Alexandria database"}, "values": {"plasma_frequency_eV": 3.9, "rms_fermi_velocity_1e5_m_per_s": 2.91, "resistivity_times_mean_free_path_1e-16_ohm_m2": 10.3, "lowest_plasma_frequency_eV": 3.16, "highest_plasma_frequency_eV": 4.92, "resistivity_times_mean_free_path_along_best_axis_1e-16_ohm_m2": 6.68, "resistivity_times_mean_free_path_along_worst_axis_1e-16_ohm_m2": 14.8}, "ground_state": {"method": "r²SCAN", "program": "dft", "energy_above_hull_meV_per_atom": 48, "magnetic_order": "none"}, "notes_on_the_results": {"notes": ["The plasma frequency is 4.92 eV along a, 3.37 along b and 3.16 along c, with a root mean square of 3.90. On their own k-mesh, these sums have 0.97 states per eV and atom at the Fermi level.", "The resistivity times λ is 6.68 × 10⁻¹⁶ Ω m² along a, 13.5 along b and 14.8 along c, with a harmonic mean of 10.3."]}, "run_times": {"this_property": ["r²SCAN single point with band energies, 8 runs (12 atoms, 280 k-points): from 6 s (bands at 90 k-points) to 25 s (bands at 320 k-points) on 16 vCPUs, summing to 2.3 min.", "BoltzTraP2, band interpolation and Boltzmann transport, 4 runs (12 atoms, 10 bands): from 3 s (90 irreducible k-points) to 11 s (1,386 irreducible k-points) on 4 vCPUs (AMD EPYC), summing to 24 s.", "Together these used 39 vCPU-minutes."]}}